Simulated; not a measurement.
{"formula": "NaEuAlH6", "space_group": "F-43m", "property": "Bader charges", "method": {"name": "r²SCAN, with Bader's analysis of the density", "program": "our DFT code", "known_error": "In our tests on over 100 crystals, our DFT code's and VASP's mean charges of an element differed by 0.01 e in the median, and by about 0.3 e at most, in perchlorates, where our DFT code's match a calculation with all the electrons."}, "notes": ["A Bader charge is not an oxidation state: in a salt it's usually smaller, and in an alloy it also counts how the atoms share the space.", "Our own script averages the atoms' charges, and gives any maximum of the density on a bond between two like atoms of a non-metal or metalloid to those atoms.", "The remaining notes are on the crystal's structure and ground state.", "r²SCAN can make the volume of a compound of divalent Eu 5% too small.", "r²SCAN puts europium's filled 4f states too high, so the real gap may be much wider than r²SCAN's.", "r²SCAN can choose the wrong magnetic order, or give one to a crystal that really has none."], "caution": "The crystal's structure or ground state is in some doubt; see the notes after the results.", "structure": {"cell": {"a": 7.289}, "sites": [["Na", "4a", 0, 0, 0], ["Eu", "4b", 0.5, 0.5, 0.5], ["Al", "4c", 0.25, 0.25, 0.25], ["H", "24g", 0.0125, 0.25, 0.25]], "relaxed_in": "r²SCAN", "starting_structure": "a calculated one, made by putting other elements into a structure from the Materials Project or the Crystallography Open Database and relaxing it with the learned potential PET-OMat"}, "values": {"mean_charges_e": {"Na": 0.87, "Eu": 1.45, "Al": 2.35, "H": -0.78}, "mean_basin_volumes_Å3": {"Na": 9.0, "Eu": 19.5, "Al": 4.2, "H": 10.7}}, "ground_state": {"method": "r²SCAN", "program": "our DFT code", "energy_above_hull_meV_per_atom": 10, "magnetic_order": "ferromagnetic"}, "notes_on_the_results": {"notes": ["The remaining notes are on the crystal's structure and ground state.", "The gap depends on the magnetic order: on the k-points of the final runs in r²SCAN, an order with opposed spins at +7.3 meV per Eu has a gap about 0.3 eV wider than the given order's."]}, "run_times": {"this_property": ["Our DFT code, r²SCAN single point with Bader charges (9 atoms, 8×8×8 k-mesh, spin-polarised): 26 s on 4 vCPUs (Intel Xeon)."]}}